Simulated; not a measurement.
{"formula": "NiMn5O12", "space_group": "C2/m", "property": "band gap", "method": {"name": "HSE06, without phonons or spin–orbit coupling", "program": "dft", "known_error": "In our tests on 44 magnetic insulators of 3d metals, HSE06 missed the measured gap, mostly an edge of absorption, by 0.7 eV on average, and was usually too wide."}, "notes": ["Whether the gap is direct is left open, since the calculated cell is nearly 3 copies of a smaller one, whose bands it folds together.", "If this gap lies between the filled and the empty d levels of Ni, HSE06 may overstate it, since in pyrite it sets such levels over 1 eV farther apart than GW does (Zhang and Jiang, 2021, Front. Chem. 9, 747972).", "Excitations within a partly filled d shell can absorb light far below this gap.", "The remaining notes are on the crystal's structure and ground state.", "r²SCAN+U+rVV10 can choose the wrong magnetic order, or give one to a crystal that really has none."], "values": {"band_gap_eV": 2.85, "gap_type": null, "least_direct_gap_eV": null, "sizes_of_the_largest_moments_within_atomic_spheres_μB": {"Mn": 2.69}}, "structure": {"cell": {"a": 4.934, "b": 8.546, "c": 8.959, "beta": 100.58}, "sites": [["Ni", "2a", 0, 0, 0], ["Mn", "2d", 0, 0.5, 0.5], ["Mn", "4g", 0, 0.3333, 0], ["Mn", "4h", 0, 0.1666, 0.5], ["O", "4i", 0.1307, 0, 0.3921], ["O", "4i", 0.2929, 0, 0.8932], ["O", "8j", 0.1999, 0.1643, 0.1068], ["O", "8j", 0.1306, 0.3333, 0.3918]], "relaxed_in": "r²SCAN+U+rVV10 (U = 2.4 eV on Ni and 1.7 eV on Mn)", "starting_structure": "a calculated one from the Alexandria database"}, "ground_state": {"method": "r²SCAN+U+rVV10", "program": "dft", "energy_above_hull_meV_per_atom": 110, "band_gap_eV": 1.64, "magnetic_order": "ferromagnetic"}, "run_times": {"this_property": ["HSE06 single point with band energies (18 atoms, 45 k-points, bands at 13 k-points, spin-polarised): 47 s on 16 vCPUs (AMD EPYC)."]}}